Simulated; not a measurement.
{"formula": "Nb2NiGe2", "space_group": "C2/m", "property": "Bader charges", "method": {"name": "r²SCAN, with Bader's analysis of the density", "program": "our DFT code", "known_error": "In our tests on over 100 crystals, our DFT code's and VASP's mean charges of an element differed by 0.01 e in the median, and by about 0.3 e at most, in perchlorates, where our DFT code's match a calculation with all the electrons."}, "notes": ["Sites are numbered by element in the order of the structure's list, and are given only where an element's atoms differ by 0.05 e or more.", "A Bader charge is not an oxidation state: in a salt it's usually smaller, and in an alloy it also counts how the atoms share the space.", "Our own script averages the atoms' charges, and gives any maximum of the density on a bond between two like atoms of a non-metal or metalloid to those atoms.", "Electrons between the atoms, as in an electride, count as an atom's unless the density has a maximum there."], "structure": {"cell": {"a": 9.736, "b": 3.77, "c": 9.326, "beta": 117.89}, "sites": [["Nb", "4i", 0.0161, 0, 0.177], ["Nb", "4i", 0.193, 0, 0.6066], ["Ni", "4i", 0.2942, 0, 0.1587], ["Ge", "4i", 0.3495, 0, 0.937], ["Ge", "4i", 0.4685, 0, 0.6145]], "relaxed_in": "r²SCAN", "starting_structure": "a calculated one from the Open Quantum Materials Database"}, "values": {"mean_charges_e": {"Nb": 1.02, "Ni": -0.57, "Ge": -0.74}, "charges_of_unlike_sites_e": {"Nb1": 1.05, "Nb2": 1.0, "Ge1": -0.51, "Ge2": -0.96}, "mean_basin_volumes_Å3": {"Nb": 15.1, "Ni": 12.6, "Ge": 16.4}}, "ground_state": {"method": "r²SCAN", "program": "our DFT code", "energy_above_hull_meV_per_atom": 34, "magnetic_order": "none"}, "run_times": {"this_property": ["Our DFT code, r²SCAN single point with Bader charges (10 atoms, 588 k-points): 19 s on 16 vCPUs (AMD EPYC)."]}}